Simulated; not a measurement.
{"title": "AlCH₃(g) → AlCH₃*, on H-covered GaN(000-1)", "sort": "adsorption of a growth species", "process": "epitaxy on GaN from the vapour, or its doping, pretreatment or contamination", "equation": "AlCH₃(g) → AlCH₃*", "surface": "H-covered GaN(000-1): the face that ends in N. Three top atoms in four bear H. In the equation, * marks a group on the surface.", "molecules": ["monomethylaluminium"], "series": [{"series": "adsorption of a growth species, as the reaction changes (crystal: GaN; face: (000-1); cover: H; with one top atom in four uncovered)", "what_changes": "the reaction", "here": "AlCH₃(g) → AlCH₃*"}, {"series": "adsorption of a growth species, as the face changes (reaction: AlCH₃(g) → AlCH₃*; crystal: GaN; cover: H)", "what_changes": "the face", "here": "(000-1), with one top atom in four uncovered"}, {"series": "adsorption of a growth species, as the crystal changes (reaction: AlCH₃(g) → AlCH₃*; face: (000-1); cover: H; with one top atom in four uncovered)", "what_changes": "the crystal", "here": "GaN"}], "method": {"slab": "The slab has 8 atomic layers, and was built at the bulk's r²SCAN+rVV10 lattice constants. Its lowest two layers are held, as is the underside's ending of H on three dangling bonds in four and NH₃ on the fourth. The top's reconstruction and cover were chosen, and weren't tested against others. For this record DFT relaxed all but the 45 held atoms of the slab's 126 (Ga₄₈N₅₁H₂₇), in a periodic cell of 11.01 by 11.01 Å at 120° (1.05 nm²) that is 27.5 Å high.", "dft": "Plane-wave PAW DFT in our DFT code, with a cutoff of 510 eV (around which the plane waves fade out), a 2×2 mesh of k-points shifted from Γ by 0.5 and 0.5 of a step, Gaussian smearing of 0.02 eV and a dipole correction. Each gas is one molecule in a box, at the same cutoff. Structures were converged on r²SCAN+rVV10's own forces, to 0.03 eV/Å unless a doubt says otherwise, by our optimiser, in which a learned potential only chooses the next point. Each energy is then a single point with a search for lower electronic states, magnetic ones included. The values in HSE06-D3(BJ), rev-vdW-DF2, RPBE and ωB97M-V are such single points on r²SCAN+rVV10's structures, and not those methods' own minima or saddles. RPBE has no dispersion term, so can put a state that dispersion binds, as it does a large adsorbed molecule, far too high.", "search": "Where a state's sites or forms were searched, that was done with the potential PET-MAD (PET-MAD-S 1.6, learned from r²SCAN without spin), with D3(BJ) added. DFT relaxed the lowest few, and its lowest is given, passing over any that were seen to have split or swapped atoms. A lower form may exist."}, "known_errors": ["This sort of step hasn't been checked against measurements. Where 17 of our saddles' energies from the gas were set against experiments, mostly for small molecules on silicon and metals, r²SCAN+rVV10 was off by 0.38 eV on average (70% of their mean size), and too low in 16. On the same structures the error was 0.30 eV (55%) in rev-vdW-DF2, 0.28 eV (51%) in RPBE.", "On our structures, mostly of non-metals, VASP's single points repeated 133 of r²SCAN+rVV10's barriers to 0.008 eV on average (1% of their mean size), and 159 reaction energies to 0.012 eV (1%). A finer k-mesh moved such values by under 0.01 eV on average (under 1%), and by 0.17 eV at most.", "Energies are electronic ones, extrapolated to no smearing, with no zero-point, thermal or entropy terms and no spin–orbit coupling. They hold for this slab and coverage, and the slab's size wasn't varied for this case."], "values": [{"quantity": "adsorption energy", "definition": "The energy with the molecule in the lowest place that was found, less that of the surface and the molecule apart, so it's negative where it binds. No path from the gas was calculated. Forms in which it takes a covering atom from the surface, which can lie lower, were passed over.", "eV": {"r²SCAN+rVV10": -1.79, "HSE06-D3(BJ)": -1.85, "rev-vdW-DF2": -1.55, "RPBE": -0.91, "ωB97M-V": -1.61}, "agreement": "The slab's 4 methods with dispersion agree on the sign, and span 0.30 eV, or 17% of r²SCAN+rVV10's value. RPBE, without dispersion, has the same sign as r²SCAN+rVV10."}], "states": {"about": "All of these are r²SCAN+rVV10's, unless a key names another method. An atom's number is its place in the cell, and a bonded neighbour is any atom within about 1.3 times the sum of the covalent radii, which at a saddle can be a mere contact. A slab's gap and edges are those of the whole thin slab at its k-points, surface states and underside included, so they aren't the material's own. Those points omit Γ, so they can overstate even the slab's gap, and serve only to compare states. Where a molecule has no bound empty level, its LUMO is a state of its box. The dipole is the whole cell's, and is positive where its positive end is on top.", "each": [{"state": "the surface", "formula": "Ga₄₈N₅₁H₂₇", "forms_relaxed_by_dft": 1, "gap_eV": {"r²SCAN+rVV10": 3.1, "HSE06-D3(BJ)": 3.84}, "band_edges_from_the_vacuum_eV": {"r²SCAN+rVV10": {"highest_filled": -4.45, "lowest_empty": -1.35}, "HSE06-D3(BJ)": {"highest_filled": -4.94, "lowest_empty": -1.1}}, "dipole_e_Å": 0.12}, {"state": "AlCH₃ in the gas", "formula": "AlCH₃", "bonded_neighbours_Å": {"Al1": "C2 1.98", "C2": "H4 1.10, H3 1.10, H5 1.10, Al1 1.98"}, "bader_charges_e": {"Al1": 0.81, "C2": -0.78}, "homo_lumo_gap_eV": {"r²SCAN+rVV10": 2.89, "HSE06-D3(BJ)": 3.46}}, {"state": "AlCH₃ on the surface", "formula": "AlGa₄₈CH₃₀N₅₁", "forms_relaxed_by_dft": 4, "bonded_neighbours_Å": {"Al127": "N10 1.96, C128 2.02", "C128": "H130 1.09, H131 1.10, H129 1.10, Al127 2.02"}, "bader_charges_e": {"Al127": 0.99, "C128": -0.7}, "gap_eV": {"r²SCAN+rVV10": 1.55, "HSE06-D3(BJ)": 2.05}, "band_edges_from_the_vacuum_eV": {"r²SCAN+rVV10": {"highest_filled": -3.92, "lowest_empty": -2.37}, "HSE06-D3(BJ)": {"highest_filled": -4.1, "lowest_empty": -2.05}}, "dipole_e_Å": -0.6, "positions_Å": "N10 1.83 6.36 16.73; Al127 2.07 6.19 18.67; C128 0.62 7.34 19.48; H129 -0.37 6.85 19.34; H130 0.76 7.42 20.56; H131 0.52 8.37 19.10"}]}, "run_times": ["relaxations with the learned potential PET-MAD and D3(BJ) (131 atoms): 208 s on 8 vCPUs (AMD EPYC).", "r²SCAN+rVV10 relaxation in our DFT code, with the learned potential PET-MAD choosing the steps, 5 runs (126 to 131 atoms): 66 to 214 s each on 16 vCPUs (AMD EPYC, Intel Xeon).", "r²SCAN+rVV10 single point in our DFT code, with a search for lower electronic states, 5 runs (126 to 131 atoms): 208 to 1,743 s each on 16 vCPUs (AMD EPYC, Intel Xeon, Intel Xeon 6975P-C).", "rev-vdW-DF2 single point in our DFT code, with a search for lower electronic states, 2 runs (126 to 131 atoms): 237 to 286 s each on 16 vCPUs (AMD EPYC 9755, Intel Xeon).", "RPBE single point in our DFT code, with a search for lower electronic states, 2 runs (126 to 131 atoms): 110 to 197 s each on 16 vCPUs (Intel Xeon).", "HSE06-D3(BJ) single point in our DFT code, with a search for lower electronic states, 2 runs (126 to 131 atoms): 1,760 to 1,902 s each on 16 vCPUs (Intel Xeon).", "ωB97M-V single point in our DFT code, with a search for lower electronic states, 2 runs (126 to 131 atoms): 2,398 to 2,724 s each on 16 vCPUs (AMD EPYC).", "r²SCAN+rVV10 relaxation of a molecule in our DFT code, with the learned potential PET-MAD choosing the steps (5 atoms): 15 s on 8 vCPUs (AMD EPYC).", "r²SCAN+rVV10 single point of a molecule in our DFT code, with a search for lower electronic states (5 atoms): 24 s on 8 vCPUs (AMD EPYC).", "rev-vdW-DF2 single point of a molecule in our DFT code, with a search for lower electronic states (5 atoms): 20 s on 8 vCPUs (Intel Xeon).", "RPBE single point of a molecule in our DFT code, with a search for lower electronic states (5 atoms): 14 s on 8 vCPUs (Intel Xeon).", "HSE06-D3(BJ) single point of a molecule in our DFT code, with a search for lower electronic states (5 atoms): 15 s on 8 vCPUs (Intel Xeon).", "ωB97M-V single point of a molecule in our DFT code, with a search for lower electronic states (5 atoms): 54 s on 8 vCPUs (Intel Xeon)."]}